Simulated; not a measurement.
{"formula": "SrCaNi8Sn4", "space_group": "I422", "property": "relaxed structure and formation energy", "method": {"name": "r²SCAN", "program": "dft", "known_error": "On alloys and other crystals with few anions or none in our tests, it missed measured formation enthalpies by 0.05 eV per atom and volumes by 1.5% on average. Its competing phases and elements may have used any of our builds. Put on one zero, their energies agreed within 0.13 meV per atom in nine of ten, but about one magnetic run in fifty ended in another state."}, "notes": ["A learned potential took the relaxation's first steps, and DFT finished it. No distortion of lower symmetry was looked for, except any that an order of spins or orbitals brings, so the crystal may be unstable against one.", "The values with spin–orbit coupling rest on a further run, with no atom moved. All the others leave it out.", "The hull is built from a list of measured and predicted phases of these elements, in the same method. Most of those were relaxed by a learned potential and then loosely by DFT, which in a few left the potential's cell as it was.", "In our tests the cohesive energies of 22 transition metals missed by 0.4 eV per atom on average, and a compound carries its elements' errors in proportion.", "The states at the Fermi level are averaged over about 0.1 eV.", "Our list of phases has no other structure of this formula, so none was compared.", "The relaxed crystal is itself among the listed phases, one from the Materials Project.", "r²SCAN puts grey tin, the reference for Sn, about 0.1 eV per atom too far below white tin, the metal (against the real difference in Mehl et al., arXiv:2010.07168). So a metal's formation energy can be about 0.1 eV too high for each Sn atom, as our fit to measured intermetallics also finds, with a wide scatter. That changes its energy above the hull only where elemental Sn is a competing phase."], "structure": {"cell": {"a": 7.749, "c": 7.739}, "sites": [["Sr", "2a", 0, 0, 0], ["Ca", "2b", 0, 0, 0.5], ["Ni", "16k", 0.1349, 0.3606, 0.587], ["Sn", "8j", 0.3405, 0.8405, 0.25]], "relaxed_in": "r²SCAN", "before_relaxation": {"source": "a calculated one from the Materials Project", "space_group": "I422", "cell": {"a": 7.801, "c": 7.834}, "sites": [["Sr", "2a", 0, 0, 0], ["Ca", "2b", 0, 0, 0.5], ["Ni", "16k", 0.1359, 0.3609, 0.5866], ["Sn", "8j", 0.3407, 0.8407, 0.25]]}}, "values": {"formation_energy_eV_per_atom": -0.3, "energy_above_hull_meV_per_atom": 10, "cohesive_energy_eV_per_atom": 4.17, "band_gap_eV": 0.0, "states_at_fermi_level_per_eV_per_atom": 0.63, "unenhanced_sommerfeld_coefficient_mJ_per_K2_per_mol_of_atoms": 1.48, "density_g_per_cm3": 7.66, "volume_Å3_per_atom": 16.6, "magnetic_order": "none", "formation_energy_with_spin_orbit_eV_per_atom": -0.3, "band_gap_with_spin_orbit_eV": 0.0, "states_at_fermi_level_with_spin_orbit_per_eV_per_atom": 0.63, "dimensions_of_bonding": 3, "is_polar": false, "nearest_neighbours_Å": {"Ni–Ni": 2.49, "Ni–Sn": 2.56, "Ca–Ni": 3.06, "Sr–Ni": 3.1}, "neighbours": {"Sr": "8 Ni at 3.10 Å, 8 Sn at 3.50 Å and 2 Ca at 3.87 Å", "Ca": "8 Ni at 3.06 Å, 8 Sn at 3.50 Å and 2 Sr at 3.87 Å", "Ni": "5 Ni at 2.49 to 3.01 Å, 4 Sn at 2.56 to 2.64 Å, 1 Ca at 3.06 Å and 1 Sr at 3.10 Å", "Sn": "8 Ni at 2.56 to 2.64 Å, 1 Sn at 3.50 Å, 2 Sr at 3.50 Å and 2 Ca at 3.50 Å"}, "lowest_mixture_of_other_formulas": [{"formula": "CaNi4Sn2", "space_group": "I4/mcm", "share_of_atoms": 0.5, "formation_energy_eV_per_atom": -0.316, "structure_is_from": "the Materials Project"}, {"formula": "Ni3Sn2", "space_group": "Pnma", "share_of_atoms": 0.179, "formation_energy_eV_per_atom": -0.215, "structure_is_from": "the Materials Project"}, {"formula": "Ni", "share_of_atoms": 0.179}, {"formula": "SrSn", "space_group": "Cmcm", "share_of_atoms": 0.143, "formation_energy_eV_per_atom": -0.795, "structure_is_from": "the Materials Project"}], "energy_above_that_mixture_meV_per_atom": 10}, "notes_on_the_results": {"notes": ["The formation energy is relative to fcc Sr (ferromagnetic in r²SCAN, unlike the real metal; the moments lower that metal by about 8 meV per Sr atom), fcc Ca, ferromagnetic fcc Ni and grey Sn.", "No lower state came from starting with parallel or opposed spins."]}, "run_times": {"relaxation_and_ground_state": ["r²SCAN single point, 6 runs (14 atoms): from 15 s (192 k-points, light settings) to 49 s (8×8×8 k-mesh) on 4 vCPUs (AMD EPYC), summing to 3.2 min.", "r²SCAN single point, 5 runs (14 atoms, 192 k-points, spin-polarised, light settings): 17 to 35 s each on 16 vCPUs (AMD EPYC), summing to 1.9 min.", "r²SCAN relaxation (14 atoms, 192 k-points, 6 steps): 20 s on 16 vCPUs (AMD EPYC).", "r²SCAN single point with band energies (14 atoms, 192 k-points, bands at 94 k-points): 19 s on 16 vCPUs (AMD EPYC).", "r²SCAN single point with density of states (14 atoms, 5×5×5 k-mesh, 10×10×10 k-mesh for the density of states): 22 s on 16 vCPUs (AMD EPYC).", "r²SCAN+SOC single point with density of states (14 atoms, 5×5×5 k-mesh, 10×10×10 k-mesh for the density of states): 63 s on 16 vCPUs (AMD EPYC).", "Together these used 77 vCPU-minutes."]}}